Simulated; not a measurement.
{"capacitor": "A film of wurtzite Al₀.₆₇Sc₀.₃₃N (0001), 8 cation planes thick, at the polar bulk's lattice, on Mo(110) and under Ru(0001)", "model": "It's a periodic stack at 0 K, which starts as one domain with abrupt, coherent interfaces, though the search may move their outermost anions. The two electrodes' slabs touch across the cell's boundary, which shorts the capacitor. The cell's area is 82.9 Å², each plane has 9 of the film's cations, and the electrodes are strained onto it. The alloy is one ordered arrangement, with the same composition in every layer, and its rarer cations in zigzag chains of neighbours across the film, so its gap can differ from a random alloy's. Unless a change is named, the film starts stoichiometric, in whole bilayers. Polarisation is counted from the flat, layered form's, so it points to the metal-polar face.", "method": "Plane-wave PAW DFT in VASP 6.6.1 at 520 eV, with 3 irreducible k-points, Gaussian smearing of 0.15 eV and no spin. For each face the learned potential PET-MAD proposed structures, from a basin-hopping search of the registry and the outermost atoms' places, at one orientation of the electrode. Where it found several low ones, they were ranked by three DFT steps each, in a film of 6 cation planes whose middle was held as in the bulk. PET-MAD alone chose the two electrodes' registry on each other. The whole stack's atoms and its third cell vector were then relaxed in r²SCAN+rVV10, with PET-MAD proposing the steps. Every other method is a single point on that structure. A barrier is the distance from the Fermi level to the film's band edge, extrapolated to its outermost cations along the straight line of the electrostatic potential at its middle's atoms, whose slope is the field. In a polar (001) fluorite that line is fitted with a tail from each face, which falls to 31% a plane, so its field is the one that the middle would have without the faces' distortions. r²SCAN+rVV10's edges are those of a crystal that repeats the film's middle, on a Γ-centred mesh and without spin–orbit coupling. Each other method's edges are those, moved by its difference from r²SCAN+rVV10 in the bulk. r²SCAN+rVV10, PBEsol, LDA and RPBE, whose gaps are too small, are each self-consistent in the whole stack, as is TASK, whose gap is wider. The values with HSE06's edges keep r²SCAN+rVV10's potential and Fermi level in the stack. The polarisation is the Berry phase of the crystal that repeats the middle, and the displacement field adds the electrons' response to the film's field, by PBEsol's optical permittivity. A layer's offset is null where it lacks a fifth or more of the bulk's anions. A contact is a pair within 1.2 times the sum of its covalent radii, and isn't a bond where anions lie between two metals.", "known_errors": "These ideal interfaces miss our marks against measured ones, which are rough, oxidised and full of defects. Our 52 barriers with HSE06's edges are a mean of 0.6 eV (28%) off, counting three that we couldn't calculate as wholly wrong, and their changes between electrodes 0.47 eV (94%), with 71% of signs right. In GaN the Fermi level always came out too near the valence band, by up to 1.2 eV. In our own tests, HSE06 in the whole stack differed from its edges alone by a mean of 0.15 eV, and by up to 0.7 (25%). An electrode twice as thick moved two stacks' barriers by up to 0.07 eV (3%), and Quantum ESPRESSO matched VASP's PBEsol barriers to a mean of 0.01 eV (under 1%). The barriers' changes on switching also miss our mark. Eight are a mean of 0.7 eV (130%) from measured ones, which is worse than guessing no change. SrRuO₃'s screening length on BaTiO₃ is 2.1 and 3.4 times two measured ones. An electrode twice as thick moved two stacks' changes by 0.05 eV (14 and 10%). The four built-in voltages that we checked against measurements were a mean of 1.3 V (about 190%) off, and two had the wrong sign. These energies have no measured values to be checked against. Faces of nearly the same energy can have very different barriers, and the search can miss a lower one. Between HfO₂, Hf₀.₅Zr₀.₅O₂ and ZrO₂ on one electrode, beyond the usual shift between those films, 30% of the barriers differed by over 0.25 eV (14% of their mean), and the worst by 2.5 eV, which can reverse the change on switching. So such a difference may come from the face that was found, and not from the film or electrode.", "numerical_checks": {"polarised_upwards": "The relaxation took 9 DFT points, and left a largest force of 0.024 eV/Å. A single point with spin ended with no moment over 0.05 µB. A finer k-mesh moves PBEsol's barriers by up to 0.001 eV (0.0% of its gap), and the voltage across the film from 0.502 to 0.501 V (by 0%).", "polarised_downwards": "The relaxation took 13 DFT points, and left a largest force of 0.020 eV/Å. A single point with spin ended with no moment over 0.05 µB. A finer k-mesh moves PBEsol's barriers by up to 0.009 eV (0.3% of its gap), and the voltage across the film from 0.176 to 0.168 V (by 5%)."}, "doubts": ["Some of these results are doubtful; see the notes after them."], "the_film's_bulk": {"lattice": "stress-free", "atoms_in_its_cell": 12, "that_cell's_r²SCAN+rVV10_edges_A": [5.636, 5.657, 4.96], "angles_deg": [90.0, 90.0, 119.9], "gaps_eV": {"r²SCAN+rVV10": 3.28, "PBEsol": 2.8, "LDA": 2.75, "RPBE": 2.94, "TASK": 3.93, "HSE06": 4.2}, "the_polar_phase's_r²SCAN+rVV10_polarisation_across_the_film_uC_per_cm2": 106.3, "its_PBEsol_optical_permittivity": 5.7}, "the_bottom_electrode": {"crystal": "bcc Mo", "face": "Mo(110)", "r²SCAN+rVV10_bulk_a_b_c_A": [3.14, 3.14, 3.14], "principal_strains_to_fit_the_film_percent": [3.6, -4.3], "atomic_planes": 5, "atoms_in_its_first_plane": {"Mo": 12}}, "the_top_electrode": {"crystal": "hcp Ru", "face": "Ru(0001)", "r²SCAN+rVV10_bulk_a_b_c_A": [2.699, 2.699, 4.255], "principal_strains_to_fit_the_film_percent": [4.9, 4.4], "atomic_planes": 6, "atoms_in_its_first_plane": {"Ru": 12}}, "on_switching": {"about": "Each polarity has its own lowest interfaces, so these include any change in their bonding or registry, which a real electrode may not follow. The effective screening length is ε₀ times the barrier's change over the displacement field's, and is negative where that bonding outweighs the imperfect screening.", "the_bottom_electrode": {"electron_barrier_with_the_polarisation_pointing_away_less_towards_it_eV": {"r²SCAN+rVV10": -0.29, "PBEsol": -0.26, "LDA": -0.24, "RPBE": -0.27, "TASK": -0.32, "the_methods_agree_in_sign": "yes", "PBEsol_on_a_finer_k-mesh": -0.26}, "r²SCAN+rVV10_effective_screening_length_A": -0.012}, "the_top_electrode": {"electron_barrier_with_the_polarisation_pointing_away_less_towards_it_eV": {"r²SCAN+rVV10": -0.03, "PBEsol": -0.07, "LDA": -0.06, "RPBE": -0.06, "TASK": -0.02, "the_methods_agree_in_sign": "too close to tell", "PBEsol_on_a_finer_k-mesh": -0.07}, "r²SCAN+rVV10_effective_screening_length_A": -0.001}, "built-in_voltage_as_the_top's_electron_barrier_less_the_bottom's_interpolated_to_no_displacement_field_V": {"r²SCAN+rVV10": 0.37, "PBEsol": 0.33, "LDA": 0.33, "RPBE": 0.33, "TASK": 0.42, "the_methods_agree_in_sign": "yes"}, "mean_of_the_two_electron_barriers_upwards_less_downwards_eV": {"r²SCAN+rVV10": -0.13, "PBEsol": -0.1, "LDA": -0.09, "RPBE": -0.1, "TASK": -0.15, "the_methods_agree_in_sign": "yes"}, "energy_polarised_upwards_less_downwards_J_per_m2": {"r²SCAN+rVV10": -0.58, "PBEsol": -0.6, "LDA": -0.59, "RPBE": -0.61, "the_methods_agree_in_sign": "yes", "PBEsol_on_a_finer_k-mesh": -0.54}, "r²SCAN+rVV10_voltage_on_the_top_electrode_that_would_make_both_equally_stable_to_first_order_V": 0.27}, "polarised_upwards": {"outcome": "It stays polar, with 103% of the bulk's polarisation across its middle.", "between_the_outermost_cation_planes_A": 17.46, "barriers_at_the_bottom_and_top_eV": {"HSE06's edges on r²SCAN+rVV10's line-up": {"for_electrons": [1.41, 1.94], "for_holes": [2.86, 2.33]}, "r²SCAN+rVV10": {"for_electrons": [1.07, 1.6], "for_holes": [2.28, 1.75]}, "PBEsol": {"for_electrons": [0.84, 1.34], "for_holes": [2.03, 1.53]}, "LDA": {"for_electrons": [0.8, 1.29], "for_holes": [2.02, 1.53]}, "RPBE": {"for_electrons": [0.93, 1.44], "for_holes": [2.08, 1.58]}, "TASK": {"for_electrons": [1.41, 2.0], "for_holes": [2.59, 2.0]}, "PBEsol_on_a_finer_k-mesh": {"for_electrons": [0.84, 1.34], "for_holes": [2.03, 1.53]}}, "upward_field_in_the_film_MV_per_cm": {"r²SCAN+rVV10": 3.0, "PBEsol": 2.9, "LDA": 2.8, "RPBE": 2.9, "TASK": 3.4}, "r²SCAN+rVV10_in_the_middle": {"upward_polarisation_of_its_structure_at_no_field_uC_per_cm2": 109.8, "upward_displacement_field_uC_per_cm2": 111.3, "strain_across_the_film_percent": 0.4}, "r²SCAN+rVV10_cation_planes_from_the_bottom": {"height_A": [0.0, 2.48, 4.97, 7.46, 9.95, 12.44, 14.94, 17.46], "cations'_offset_above_their_layer's_anions_A": [0.55, 0.52, 0.52, 0.52, 0.52, 0.52, 0.53, 0.56], "that_offset_in_the_bulk_A": [0.5, 0.5, 0.5, 0.5, 0.5, 0.5, 0.5, 0.5], "states_at_the_Fermi_level_per_eV_and_cation": [0.04, 0.004, 0.00053, 9e-05, 0.00024, 0.0015, 0.012, 0.056], "cations'_mean_Bader_charge_e": [2.18, 2.23, 2.23, 2.22, 2.23, 2.23, 2.22, 2.1]}, "r²SCAN+rVV10_interfaces": {"bottom": {"outermost_cations_to_the_electrode's_first_plane_A": 2.55, "that_plane's_buckling_A": 0.29, "outermost_non-metals'_heights_beyond_those_cations_A": {"N": [0.2, 0.22, 0.34, 0.45, 0.65, 0.68, 0.69, 0.84, 0.86]}, "contacts_from_the_film_to_the_electrode": [{"pair": "N–Mo", "per_nm2": 19.3, "shortest_and_mean_A": [2.06, 2.33]}, {"pair": "Al–Mo", "per_nm2": 13.3, "shortest_and_mean_A": [2.66, 2.92]}, {"pair": "Sc–Mo", "per_nm2": 15.7, "shortest_and_mean_A": [2.75, 3.28]}], "Bader_charge_of_the_electrode's_nearer_half_e_per_nm2": 3.36, "outermost_non-metals'_mean_Bader_charges_e": {"N": -2.01}, "search": "PET-MAD relaxed 192 structures, and DFT tried 4. In J/m² over the chosen one they had 0.00, 0.31, 0.23, 0.30 in r²SCAN+rVV10, roughly, and 0.00, 0.25, 0.29, 0.30 on PET-MAD."}, "top": {"outermost_cations_to_the_electrode's_first_plane_A": 2.39, "that_plane's_buckling_A": 0.28, "outermost_non-metals'_heights_beyond_those_cations_A": {"N": [-0.62, -0.62, -0.62, -0.62, -0.62, -0.62, -0.44, -0.43, -0.42]}, "contacts_from_the_film_to_the_electrode": [{"pair": "Sc–Ru", "per_nm2": 18.1, "shortest_and_mean_A": [2.58, 3.42]}, {"pair": "Al–Ru", "per_nm2": 21.7, "shortest_and_mean_A": [2.71, 2.85]}], "Bader_charge_of_the_electrode's_nearer_half_e_per_nm2": -4.22, "outermost_non-metals'_mean_Bader_charges_e": {"N": -2.19}, "search": "Of 192 structures relaxed on PET-MAD, no other was distinct and low enough to try in DFT."}}, "r²SCAN+rVV10_structure": {"formula": "Sc24N72Al48Ru72Mo60", "cell_A": [[5.636, 0.0, 0.0], [-2.818, 14.715, 0.0], [-0.141, 4.248, 43.786]], "only_these_atoms_are_printed": "those from 0.7 Å inside the outermost cations' planes to 3.7 Å outside", "atoms_x_y_z_A": "Mo -0.53 10.33 -2.72; Mo 4.47 0.40 -2.66; Mo 1.86 7.60 -2.64; Mo 3.89 5.16 -2.60; Mo 0.75 12.56 -2.59; Mo 0.08 2.66 -2.54; Mo 1.71 0.11 -2.52; Mo 0.81 5.28 -2.51; Mo -1.08 7.84 -2.51; Mo 2.74 2.79 -2.49; Mo -2.27 12.55 -2.45; Mo 2.30 9.90 -2.43; N -0.90 11.62 -0.86; N 4.43 1.85 -0.84; N 1.91 12.92 -0.69; N 1.57 2.99 -0.68; N 1.73 6.64 -0.65; N -1.00 7.98 -0.45; N -0.89 4.92 -0.34; N 2.15 9.81 -0.22; N -0.81 14.66 -0.20; Sc 0.04 9.75 -0.09; Sc 5.58 0.06 -0.07; Sc 2.65 4.83 -0.04; Al 0.09 13.04 0.00; Al 2.73 1.63 0.01; Al 2.95 11.48 0.03; Al 2.85 8.08 0.04; Al -0.15 3.24 0.05; Al -0.02 6.53 0.08; N 0.13 3.08 16.84; N 2.93 1.77 16.84; N 0.12 6.67 16.84; N 2.94 7.98 16.84; N 0.13 12.89 16.84; N 2.94 11.58 16.85; N 2.66 4.87 17.02; N -0.16 9.77 17.03; N 2.65 14.68 17.04; Sc -0.86 14.68 17.41; Sc 1.95 9.78 17.41; Sc -0.87 4.87 17.42; Al 1.90 6.55 17.47; Al -0.92 11.46 17.47; Al 4.71 1.66 17.48; Al 1.90 3.19 17.50; Al -0.92 8.09 17.50; Al 1.90 13.00 17.50; Ru 5.10 0.01 19.72; Ru -0.56 9.82 19.72; Ru 2.26 4.91 19.74; Ru 0.66 2.43 19.84; Ru 0.65 12.22 19.84; Ru 3.46 7.31 19.85; Ru -1.98 12.21 19.85; Ru 3.66 2.41 19.86; Ru 0.83 7.29 19.86; Ru -0.60 14.65 19.98; Ru 2.19 9.73 19.99; Ru -0.63 4.84 20.00"}}, "polarised_downwards": {"outcome": "It stays polar, with 99% of the bulk's polarisation across its middle.", "between_the_outermost_cation_planes_A": 17.38, "barriers_at_the_bottom_and_top_eV": {"HSE06's edges on r²SCAN+rVV10's line-up": {"for_electrons": [1.7, 1.91], "for_holes": [2.47, 2.26]}, "r²SCAN+rVV10": {"for_electrons": [1.36, 1.57], "for_holes": [1.9, 1.69]}, "PBEsol": {"for_electrons": [1.1, 1.27], "for_holes": [1.68, 1.5]}, "LDA": {"for_electrons": [1.04, 1.23], "for_holes": [1.68, 1.49]}, "RPBE": {"for_electrons": [1.2, 1.37], "for_holes": [1.71, 1.54]}, "TASK": {"for_electrons": [1.73, 1.98], "for_holes": [2.17, 1.92]}, "PBEsol_on_a_finer_k-mesh": {"for_electrons": [1.1, 1.26], "for_holes": [1.68, 1.51]}}, "upward_field_in_the_film_MV_per_cm": {"r²SCAN+rVV10": 1.2, "PBEsol": 1.0, "LDA": 1.1, "RPBE": 1.0, "TASK": 1.4}, "r²SCAN+rVV10_in_the_middle": {"upward_polarisation_of_its_structure_at_no_field_uC_per_cm2": -105.3, "upward_displacement_field_uC_per_cm2": -104.7, "strain_across_the_film_percent": 0.0}, "r²SCAN+rVV10_cation_planes_from_the_bottom": {"height_A": [0.0, 2.5, 4.98, 7.46, 9.94, 12.42, 14.9, 17.38], "cations'_offset_above_their_layer's_anions_A": [-0.53, -0.5, -0.5, -0.5, -0.5, -0.5, -0.49, -0.48], "that_offset_in_the_bulk_A": [-0.5, -0.5, -0.5, -0.5, -0.5, -0.5, -0.5, -0.5], "states_at_the_Fermi_level_per_eV_and_cation": [0.052, 0.011, 0.0014, 0.00028, 8.9e-05, 0.00039, 0.0027, 0.027], "cations'_mean_Bader_charge_e": [2.05, 2.22, 2.23, 2.23, 2.23, 2.23, 2.23, 2.21]}, "r²SCAN+rVV10_interfaces": {"bottom": {"outermost_cations_to_the_electrode's_first_plane_A": 2.59, "that_plane's_buckling_A": 0.46, "outermost_non-metals'_heights_beyond_those_cations_A": {"N": [-0.63, -0.59, -0.59, -0.57, -0.55, -0.54, -0.51, -0.49, -0.28]}, "contacts_from_the_film_to_the_electrode": [{"pair": "N–Mo", "per_nm2": 1.2, "shortest_and_mean_A": [2.58, 2.58]}, {"pair": "Al–Mo", "per_nm2": 19.3, "shortest_and_mean_A": [2.74, 3.0]}, {"pair": "Sc–Mo", "per_nm2": 18.1, "shortest_and_mean_A": [2.79, 3.5]}], "Bader_charge_of_the_electrode's_nearer_half_e_per_nm2": -3.21, "outermost_non-metals'_mean_Bader_charges_e": {"N": -2.21}, "search": "PET-MAD relaxed 192 structures, and DFT tried 4. In J/m² over the chosen one they had 0.00, 0.04, 0.25, 0.27 in r²SCAN+rVV10, roughly, and 0.00, 0.20, 0.25, 0.26 on PET-MAD."}, "top": {"outermost_cations_to_the_electrode's_first_plane_A": 2.53, "that_plane's_buckling_A": 0.12, "outermost_non-metals'_heights_beyond_those_cations_A": {"N": [0.26, 0.26, 0.26, 0.5, 0.5, 0.5, 0.67, 0.67, 0.67]}, "contacts_from_the_film_to_the_electrode": [{"pair": "N–Ru", "per_nm2": 14.5, "shortest_and_mean_A": [2.07, 2.22]}, {"pair": "Sc–Ru", "per_nm2": 14.5, "shortest_and_mean_A": [2.67, 3.2]}, {"pair": "Al–Ru", "per_nm2": 14.5, "shortest_and_mean_A": [2.85, 2.98]}], "Bader_charge_of_the_electrode's_nearer_half_e_per_nm2": 1.94, "outermost_non-metals'_mean_Bader_charges_e": {"N": -1.93}, "search": "PET-MAD relaxed 192 structures, and DFT tried 4. In J/m² over the chosen one they had 0.00, 0.10, 0.09, 0.17 in r²SCAN+rVV10, roughly, and 0.00, 0.04, 0.13, 0.18 on PET-MAD."}}, "r²SCAN+rVV10_structure": {"formula": "Sc24N72Al48Mo60Ru72", "cell_A": [[5.636, 0.0, 0.0], [-2.818, 14.715, 0.0], [-0.814, 1.584, 43.829]], "only_these_atoms_are_printed": "those from 0.7 Å inside the outermost cations' planes to 3.7 Å outside", "atoms_x_y_z_A": "Mo -1.71 9.86 -2.75; Mo 3.04 0.02 -2.74; Mo 1.17 2.46 -2.66; Mo 4.00 2.40 -2.66; Mo -0.77 4.85 -2.65; Mo -0.71 12.30 -2.58; Mo 2.15 4.87 -2.57; Mo 0.12 7.29 -2.56; Mo 2.11 12.21 -2.56; Mo 2.93 7.47 -2.55; Mo 1.03 9.82 -2.45; Mo 0.23 0.05 -2.29; Al -1.92 13.04 -0.08; Al 0.90 1.72 -0.04; Al 3.79 6.53 -0.03; Al 0.93 11.47 -0.02; Al 3.71 3.30 -0.01; Al 1.00 8.16 0.00; Sc 3.62 0.02 0.03; Sc -1.88 9.85 0.04; Sc 0.86 4.88 0.11; N 0.11 0.02 0.28; N 0.21 9.81 0.49; N 2.94 4.93 0.51; N 2.79 8.03 0.54; N -0.15 12.90 0.55; N -0.07 6.70 0.57; N 2.71 11.62 0.59; N 2.68 1.82 0.59; N -0.15 3.13 0.63; Al 2.82 11.50 17.34; Al -0.02 13.05 17.34; Al 0.00 6.60 17.34; Al 2.82 1.69 17.34; Al -0.02 3.24 17.34; Al 2.80 8.15 17.35; Sc 0.03 0.03 17.44; Sc 0.03 9.84 17.44; Sc 2.85 4.94 17.44; N 3.57 0.00 17.63; N 0.75 4.91 17.63; N 3.57 9.81 17.64; N 1.05 11.62 17.87; N 1.05 1.81 17.87; N 3.87 6.72 17.88; N -1.77 12.93 18.04; N 3.86 3.12 18.04; N 1.04 8.03 18.05; Ru 0.48 14.36 19.83; Ru 0.48 4.56 19.84; Ru 3.27 9.44 19.84; Ru 1.54 1.87 19.89; Ru 1.52 11.66 19.89; Ru -1.29 6.77 19.90; Ru 4.53 1.96 19.92; Ru -1.12 11.75 19.93; Ru 1.71 6.86 19.94; Ru 3.33 4.14 19.95; Ru 0.49 9.04 19.95; Ru -2.31 13.94 19.95"}}, "notes_on_the_results": {"doubts": ["A finer k-mesh moves one of its differences of energy by 0.33 eV a cell (by 10%), as is shown beside it."]}, "run_times": ["r²SCAN+rVV10 relaxation of the film's bulk crystal in VASP (12 atoms): 1,844 s on 32 vCPUs (AMD EPYC).", "r²SCAN+rVV10, PBEsol, LDA, RPBE, TASK band edges of the film's bulk crystal in VASP (12 atoms): 82 s on 32 vCPUs (Intel Xeon).", "HSE06 band edges of the film's bulk crystal in VASP (12 atoms): 927 s on 32 vCPUs (AMD EPYC).", "r²SCAN+rVV10 Berry phases and PBEsol optical permittivity of the film's bulk crystal in VASP (12 atoms): 672 s on 32 vCPUs (AMD EPYC).", "r²SCAN+rVV10 relaxation of an electrode's bulk crystal in VASP, 2 runs (2 atoms): 164 to 217 s each on 16 vCPUs (AMD EPYC).", "search for an interface's structure with the learned potential PET-MAD, 4 runs (132 to 144 atoms): 606 to 846 s each on 32 vCPUs (AMD EPYC).", "first relaxation of a capacitor with the learned potential PET-MAD, 13 runs (168 to 276 atoms): 18 to 29 s each on 8 vCPUs (AMD EPYC, Intel Xeon).", "r²SCAN+rVV10 relaxation of a capacitor in VASP, with steps from PET-MAD, 15 runs (168 to 276 atoms): 2,495 to 22,766 s each on 32 vCPUs (AMD EPYC, Intel Xeon).", "search for the contact between two electrodes with the learned potential PET-MAD (132 atoms): 68 s on 32 vCPUs (AMD EPYC).", "r²SCAN+rVV10 single point of a capacitor in VASP, with Bader charges by critic2, 2 runs (276 atoms): 4,756 to 6,085 s each on 32 vCPUs (Intel Xeon).", "PBEsol, LDA, RPBE single points of a capacitor in VASP, 2 runs (276 atoms): 5,699 to 6,330 s each on 32 vCPUs (AMD EPYC, Intel Xeon).", "PBEsol single point of a capacitor in VASP, 2 runs (276 atoms): 4,518 to 5,124 s each on 32 vCPUs (Intel Xeon).", "r²SCAN+rVV10 single point of a capacitor with spin in VASP, 2 runs (276 atoms): 11,379 to 13,954 s each on 32 vCPUs (Intel Xeon).", "TASK single point of a capacitor in VASP, 2 runs (276 atoms): 5,179 to 6,186 s each on 32 vCPUs (AMD EPYC).", "r²SCAN+rVV10 band edges and Berry phase of a crystal that repeats the film's middle in VASP, 2 runs (12 atoms): 72 to 91 s each on 32 vCPUs (AMD EPYC, Intel Xeon)."]}